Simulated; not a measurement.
{"series": "Core levels after adsorption of W(NtBu)2(NMe2)2 on β-Si₃N₄(0001)", "what_changes": "how the surface is ended", "about": "These values are gathered from the members' own records, and the series may have further members that aren't given here. A pair of members is compared in the methods that have both. The methods disagree on it if two put it in opposite orders, each by more than any stated margin, and it's otherwise too close to tell if one is within that margin. Signs are counted likewise. A percentage is null where the mean size is within the margin. Agreement between methods doesn't show that they're right.", "quantities": [{"quantity": "W 4f7/2 binding energy from the clean face's vacuum level, in eV", "methods_and_checks": ["Plane-wave PAW DFT in VASP 6.6.1, as the difference of total energies with and without a core hole, corrected on a surface for the hole's periodic images. Each functional takes the same structure, which r²SCAN+rVV10 in our DFT code relaxed, mostly from a learned potential's proposal. Each element's binding energies are tied to one measured line, so the functionals' agreement on their size shows little, and it's their changes between members that test them. The runs have a frozen core, and on our test molecules r²SCAN's 2p shifts of Al, Si, P and S were on average 6 to 7% larger than all-electron PySCF's, by up to 0.6 eV, and some metals' were off by as large a share or more. A small shift whose initial- and final-state parts nearly cancel can be off by a larger one. A member with unlike atoms of an element gives the sort that its note names. Unless the quantity names an element, that atom can be of another element from one member to the next, as the one that binds comes first. Outside metals each face has its own zero, its vacuum level, so a change of binding energy between faces includes that of their potentials, and spectra wouldn't show it as it stands. Members can differ in their site and coverage, and their own records have the known errors."], "members": [{"member": "bare β-Si₃N₄(0001)", "note": "4f7/2 of W in W(NtBu)2(NMe2)2, bonded to 4 N, and to 3 N of the surface; its own record has a doubt; its sort is unchecked against measurements. Its energy was slow to settle, probably as electrons drifted into a level that the hole pulls down, so every functional's value may include some or all of that transfer.", "r²SCAN": 40.05, "HSE06": 40.34, "PBEsol": 39.71}, {"member": "β-Si₃N₄(0001) with 6.0 NH₂ and 6.0 NH per nm²", "note": "4f7/2 of W in W(NtBu)2(NMe2)2 (which has no bond to the surface), bonded to 4 N; its sort is unchecked against measurements", "r²SCAN": 37.51, "HSE06": 37.68, "PBEsol": 37.2}], "agreement": {"margin": 0.1, "all methods": {"on_each_member's_sign": {"agree": 2, "disagree": 0}, "on_each_pair's_order": {"agree": 1, "disagree": 0}}, "HSE06 against r²SCAN": {"on_each_member's_sign": {"agree": 2, "disagree": 0}, "on_each_pair's_order": {"agree": 1, "disagree": 0}, "mean_difference": 0.23, "mean_absolute_difference_as_percent_of_the_mean_size": 0.6, "mean_absolute_difference_in_changes_between_members_as_percent_of_their_mean_size": 4.7}, "PBEsol against r²SCAN": {"on_each_member's_sign": {"agree": 2, "disagree": 0}, "on_each_pair's_order": {"agree": 1, "disagree": 0}, "mean_difference": -0.325, "mean_absolute_difference_as_percent_of_the_mean_size": 0.8, "mean_absolute_difference_in_changes_between_members_as_percent_of_their_mean_size": 1.2}}}, {"quantity": "shift from free W(NtBu)2(NMe2)2's W bonded to 4 N, in eV", "methods_and_checks": ["Plane-wave PAW DFT in VASP 6.6.1, as the difference of total energies with and without a core hole, corrected on a surface for the hole's periodic images. Each functional takes the same structure, which r²SCAN+rVV10 in our DFT code relaxed, mostly from a learned potential's proposal. Each element's binding energies are tied to one measured line, so the functionals' agreement on their size shows little, and it's their changes between members that test them. The runs have a frozen core, and on our test molecules r²SCAN's 2p shifts of Al, Si, P and S were on average 6 to 7% larger than all-electron PySCF's, by up to 0.6 eV, and some metals' were off by as large a share or more. A small shift whose initial- and final-state parts nearly cancel can be off by a larger one. A member with unlike atoms of an element gives the sort that its note names. Unless the quantity names an element, that atom can be of another element from one member to the next, as the one that binds comes first. Outside metals each face has its own zero, its vacuum level, so a change of binding energy between faces includes that of their potentials, and spectra wouldn't show it as it stands. Members can differ in their site and coverage, and their own records have the known errors."], "members": [{"member": "bare β-Si₃N₄(0001)", "note": "4f7/2 of W in W(NtBu)2(NMe2)2, bonded to 4 N, and to 3 N of the surface; counted from free W(NtBu)2(NMe2)2's W bonded to 4 N; its own record has a doubt; its sort is unchecked against measurements. Its energy was slow to settle, probably as electrons drifted into a level that the hole pulls down, so every functional's value may include some or all of that transfer.", "r²SCAN": 1.91, "HSE06": 2.02, "PBEsol": 1.84}, {"member": "β-Si₃N₄(0001) with 6.0 NH₂ and 6.0 NH per nm²", "note": "4f7/2 of W in W(NtBu)2(NMe2)2 (which has no bond to the surface), bonded to 4 N; counted from free W(NtBu)2(NMe2)2's W bonded to 4 N; its sort is unchecked against measurements", "r²SCAN": -0.63, "HSE06": -0.64, "PBEsol": -0.67}], "agreement": {"margin": 0.1, "all methods": {"on_each_member's_sign": {"agree": 2, "disagree": 0}, "on_each_pair's_order": {"agree": 1, "disagree": 0}}, "HSE06 against r²SCAN": {"on_each_member's_sign": {"agree": 2, "disagree": 0}, "on_each_pair's_order": {"agree": 1, "disagree": 0}, "mean_difference": 0.05, "mean_absolute_difference_as_percent_of_the_mean_size": 4.7, "mean_absolute_difference_in_changes_between_members_as_percent_of_their_mean_size": 4.7}, "PBEsol against r²SCAN": {"on_each_member's_sign": {"agree": 2, "disagree": 0}, "on_each_pair's_order": {"agree": 1, "disagree": 0}, "mean_difference": -0.055, "mean_absolute_difference_as_percent_of_the_mean_size": 4.3, "mean_absolute_difference_in_changes_between_members_as_percent_of_their_mean_size": 1.2}}}, {"quantity": "N 1s binding energy from the clean face's vacuum level, in eV", "methods_and_checks": ["Plane-wave PAW DFT in VASP 6.6.1, as the difference of total energies with and without a core hole, corrected on a surface for the hole's periodic images. Each functional takes the same structure, which r²SCAN+rVV10 in our DFT code relaxed, mostly from a learned potential's proposal. Each element's binding energies are tied to one measured line, so the functionals' agreement on their size shows little, and it's their changes between members that test them. The runs have a frozen core, and on our test molecules r²SCAN's 2p shifts of Al, Si, P and S were on average 6 to 7% larger than all-electron PySCF's, by up to 0.6 eV, and some metals' were off by as large a share or more. A small shift whose initial- and final-state parts nearly cancel can be off by a larger one. A member with unlike atoms of an element gives the sort that its note names. Unless the quantity names an element, that atom can be of another element from one member to the next, as the one that binds comes first. Outside metals each face has its own zero, its vacuum level, so a change of binding energy between faces includes that of their potentials, and spectra wouldn't show it as it stands. Members can differ in their site and coverage, and their own records have the known errors."], "members": [{"member": "bare β-Si₃N₄(0001)", "note": "1s of N in W(NtBu)2(NMe2)2, bonded to 2 C and W, and to Si of the surface; its own record has a doubt; its sort is unchecked against measurements", "r²SCAN": 404.78, "HSE06": 404.87, "PBEsol": 404.95}, {"member": "β-Si₃N₄(0001) with 6.0 NH₂ and 6.0 NH per nm²", "note": "1s of N in W(NtBu)2(NMe2)2 (which has no bond to the surface), bonded to 2 C and W; its sort is unchecked against measurements", "r²SCAN": 402.6, "HSE06": 402.64, "PBEsol": 402.73}], "agreement": {"margin": 0.1, "all methods": {"on_each_member's_sign": {"agree": 2, "disagree": 0}, "on_each_pair's_order": {"agree": 1, "disagree": 0}}, "HSE06 against r²SCAN": {"on_each_member's_sign": {"agree": 2, "disagree": 0}, "on_each_pair's_order": {"agree": 1, "disagree": 0}, "mean_difference": 0.065, "mean_absolute_difference_as_percent_of_the_mean_size": 0.0, "mean_absolute_difference_in_changes_between_members_as_percent_of_their_mean_size": 2.3}, "PBEsol against r²SCAN": {"on_each_member's_sign": {"agree": 2, "disagree": 0}, "on_each_pair's_order": {"agree": 1, "disagree": 0}, "mean_difference": 0.15, "mean_absolute_difference_as_percent_of_the_mean_size": 0.0, "mean_absolute_difference_in_changes_between_members_as_percent_of_their_mean_size": 1.8}}}, {"quantity": "shift from free W(NtBu)2(NMe2)2's N bonded to 2 C and W, in eV", "methods_and_checks": ["Plane-wave PAW DFT in VASP 6.6.1, as the difference of total energies with and without a core hole, corrected on a surface for the hole's periodic images. Each functional takes the same structure, which r²SCAN+rVV10 in our DFT code relaxed, mostly from a learned potential's proposal. Each element's binding energies are tied to one measured line, so the functionals' agreement on their size shows little, and it's their changes between members that test them. The runs have a frozen core, and on our test molecules r²SCAN's 2p shifts of Al, Si, P and S were on average 6 to 7% larger than all-electron PySCF's, by up to 0.6 eV, and some metals' were off by as large a share or more. A small shift whose initial- and final-state parts nearly cancel can be off by a larger one. A member with unlike atoms of an element gives the sort that its note names. Unless the quantity names an element, that atom can be of another element from one member to the next, as the one that binds comes first. Outside metals each face has its own zero, its vacuum level, so a change of binding energy between faces includes that of their potentials, and spectra wouldn't show it as it stands. Members can differ in their site and coverage, and their own records have the known errors."], "members": [{"member": "bare β-Si₃N₄(0001)", "note": "1s of N in W(NtBu)2(NMe2)2, bonded to 2 C and W, and to Si of the surface; counted from free W(NtBu)2(NMe2)2's N bonded to 2 C and W; its own record has a doubt; its sort is unchecked against measurements", "r²SCAN": 1.46, "HSE06": 1.49, "PBEsol": 1.45}, {"member": "β-Si₃N₄(0001) with 6.0 NH₂ and 6.0 NH per nm²", "note": "1s of N in W(NtBu)2(NMe2)2 (which has no bond to the surface), bonded to 2 C and W; counted from free W(NtBu)2(NMe2)2's N bonded to 2 C and W; its sort is unchecked against measurements", "r²SCAN": -0.73, "HSE06": -0.74, "PBEsol": -0.76}], "agreement": {"margin": 0.1, "all methods": {"on_each_member's_sign": {"agree": 2, "disagree": 0}, "on_each_pair's_order": {"agree": 1, "disagree": 0}}, "HSE06 against r²SCAN": {"on_each_member's_sign": {"agree": 2, "disagree": 0}, "on_each_pair's_order": {"agree": 1, "disagree": 0}, "mean_difference": 0.01, "mean_absolute_difference_as_percent_of_the_mean_size": 1.8, "mean_absolute_difference_in_changes_between_members_as_percent_of_their_mean_size": 1.8}, "PBEsol against r²SCAN": {"on_each_member's_sign": {"agree": 2, "disagree": 0}, "on_each_pair's_order": {"agree": 1, "disagree": 0}, "mean_difference": -0.02, "mean_absolute_difference_as_percent_of_the_mean_size": 1.8, "mean_absolute_difference_in_changes_between_members_as_percent_of_their_mean_size": 0.9}}}, {"quantity": "C 1s binding energy from the clean face's vacuum level, in eV", "methods_and_checks": ["Plane-wave PAW DFT in VASP 6.6.1, as the difference of total energies with and without a core hole, corrected on a surface for the hole's periodic images. Each functional takes the same structure, which r²SCAN+rVV10 in our DFT code relaxed, mostly from a learned potential's proposal. Each element's binding energies are tied to one measured line, so the functionals' agreement on their size shows little, and it's their changes between members that test them. The runs have a frozen core, and on our test molecules r²SCAN's 2p shifts of Al, Si, P and S were on average 6 to 7% larger than all-electron PySCF's, by up to 0.6 eV, and some metals' were off by as large a share or more. A small shift whose initial- and final-state parts nearly cancel can be off by a larger one. A member with unlike atoms of an element gives the sort that its note names. Unless the quantity names an element, that atom can be of another element from one member to the next, as the one that binds comes first. Outside metals each face has its own zero, its vacuum level, so a change of binding energy between faces includes that of their potentials, and spectra wouldn't show it as it stands. Members can differ in their site and coverage, and their own records have the known errors."], "members": [{"member": "bare β-Si₃N₄(0001)", "note": "1s of C in W(NtBu)2(NMe2)2, bonded to 3 H and N; its own record has a doubt; its sort is unchecked against measurements", "r²SCAN": 291.04, "HSE06": 291.06, "PBEsol": 290.99}, {"member": "β-Si₃N₄(0001) with 6.0 NH₂ and 6.0 NH per nm²", "note": "1s of C in W(NtBu)2(NMe2)2 (which has no bond to the surface), bonded to 3 H and N; its sort is unchecked against measurements", "r²SCAN": 289.96, "HSE06": 289.98, "PBEsol": 289.88}], "agreement": {"margin": 0.1, "all methods": {"on_each_member's_sign": {"agree": 2, "disagree": 0}, "on_each_pair's_order": {"agree": 1, "disagree": 0}}, "HSE06 against r²SCAN": {"on_each_member's_sign": {"agree": 2, "disagree": 0}, "on_each_pair's_order": {"agree": 1, "disagree": 0}, "mean_difference": 0.02, "mean_absolute_difference_as_percent_of_the_mean_size": 0.0, "mean_absolute_difference_in_changes_between_members_as_percent_of_their_mean_size": 0.0}, "PBEsol against r²SCAN": {"on_each_member's_sign": {"agree": 2, "disagree": 0}, "on_each_pair's_order": {"agree": 1, "disagree": 0}, "mean_difference": -0.065, "mean_absolute_difference_as_percent_of_the_mean_size": 0.0, "mean_absolute_difference_in_changes_between_members_as_percent_of_their_mean_size": 2.8}}}, {"quantity": "shift from free W(NtBu)2(NMe2)2's C bonded to 3 H and N, in eV", "methods_and_checks": ["Plane-wave PAW DFT in VASP 6.6.1, as the difference of total energies with and without a core hole, corrected on a surface for the hole's periodic images. Each functional takes the same structure, which r²SCAN+rVV10 in our DFT code relaxed, mostly from a learned potential's proposal. Each element's binding energies are tied to one measured line, so the functionals' agreement on their size shows little, and it's their changes between members that test them. The runs have a frozen core, and on our test molecules r²SCAN's 2p shifts of Al, Si, P and S were on average 6 to 7% larger than all-electron PySCF's, by up to 0.6 eV, and some metals' were off by as large a share or more. A small shift whose initial- and final-state parts nearly cancel can be off by a larger one. A member with unlike atoms of an element gives the sort that its note names. Unless the quantity names an element, that atom can be of another element from one member to the next, as the one that binds comes first. Outside metals each face has its own zero, its vacuum level, so a change of binding energy between faces includes that of their potentials, and spectra wouldn't show it as it stands. Members can differ in their site and coverage, and their own records have the known errors."], "members": [{"member": "bare β-Si₃N₄(0001)", "note": "1s of C in W(NtBu)2(NMe2)2, bonded to 3 H and N; counted from free W(NtBu)2(NMe2)2's C bonded to 3 H and N; its own record has a doubt; its sort is unchecked against measurements", "r²SCAN": 0.17, "HSE06": 0.17, "PBEsol": 0.15}, {"member": "β-Si₃N₄(0001) with 6.0 NH₂ and 6.0 NH per nm²", "note": "1s of C in W(NtBu)2(NMe2)2 (which has no bond to the surface), bonded to 3 H and N; counted from free W(NtBu)2(NMe2)2's C bonded to 3 H and N; its sort is unchecked against measurements", "r²SCAN": -0.91, "HSE06": -0.91, "PBEsol": -0.95}], "agreement": {"margin": 0.1, "all methods": {"on_each_member's_sign": {"agree": 2, "disagree": 0}, "on_each_pair's_order": {"agree": 1, "disagree": 0}}, "HSE06 against r²SCAN": {"on_each_member's_sign": {"agree": 2, "disagree": 0}, "on_each_pair's_order": {"agree": 1, "disagree": 0}, "mean_difference": 0.0, "mean_absolute_difference_as_percent_of_the_mean_size": 0.0, "mean_absolute_difference_in_changes_between_members_as_percent_of_their_mean_size": 0.0}, "PBEsol against r²SCAN": {"on_each_member's_sign": {"agree": 2, "disagree": 0}, "on_each_pair's_order": {"agree": 1, "disagree": 0}, "mean_difference": -0.03, "mean_absolute_difference_as_percent_of_the_mean_size": 5.6, "mean_absolute_difference_in_changes_between_members_as_percent_of_their_mean_size": 1.9}}}, {"quantity": "shift from free W(NtBu)2(NMe2)2's N bonded to C and W, in eV", "methods_and_checks": ["Plane-wave PAW DFT in VASP 6.6.1, as the difference of total energies with and without a core hole, corrected on a surface for the hole's periodic images. Each functional takes the same structure, which r²SCAN+rVV10 in our DFT code relaxed, mostly from a learned potential's proposal. Each element's binding energies are tied to one measured line, so the functionals' agreement on their size shows little, and it's their changes between members that test them. The runs have a frozen core, and on our test molecules r²SCAN's 2p shifts of Al, Si, P and S were on average 6 to 7% larger than all-electron PySCF's, by up to 0.6 eV, and some metals' were off by as large a share or more. A small shift whose initial- and final-state parts nearly cancel can be off by a larger one. A member with unlike atoms of an element gives the sort that its note names. Unless the quantity names an element, that atom can be of another element from one member to the next, as the one that binds comes first. Outside metals each face has its own zero, its vacuum level, so a change of binding energy between faces includes that of their potentials, and spectra wouldn't show it as it stands. Members can differ in their site and coverage, and their own records have the known errors."], "members": [{"member": "bare β-Si₃N₄(0001)", "note": "1s of N in W(NtBu)2(NMe2)2, bonded to C and W, and to Si of the surface; counted from free W(NtBu)2(NMe2)2's N bonded to C and W; its own record has a doubt; its sort is unchecked against measurements. Its energy was slow to settle, probably as electrons drifted into a level that the hole pulls down, so every functional's value may include some or all of that transfer.", "HSE06": 0.72}, {"member": "β-Si₃N₄(0001) with 6.0 NH₂ and 6.0 NH per nm²", "note": "1s of N in W(NtBu)2(NMe2)2 (which has no bond to the surface), bonded to C and W; counted from free W(NtBu)2(NMe2)2's N bonded to C and W; its sort is unchecked against measurements", "r²SCAN": -0.72, "HSE06": -0.72, "PBEsol": -0.77}]}, {"quantity": "shift from free W(NtBu)2(NMe2)2's C bonded to N and 3 C, in eV", "methods_and_checks": ["Plane-wave PAW DFT in VASP 6.6.1, as the difference of total energies with and without a core hole, corrected on a surface for the hole's periodic images. Each functional takes the same structure, which r²SCAN+rVV10 in our DFT code relaxed, mostly from a learned potential's proposal. Each element's binding energies are tied to one measured line, so the functionals' agreement on their size shows little, and it's their changes between members that test them. The runs have a frozen core, and on our test molecules r²SCAN's 2p shifts of Al, Si, P and S were on average 6 to 7% larger than all-electron PySCF's, by up to 0.6 eV, and some metals' were off by as large a share or more. A small shift whose initial- and final-state parts nearly cancel can be off by a larger one. A member with unlike atoms of an element gives the sort that its note names. Unless the quantity names an element, that atom can be of another element from one member to the next, as the one that binds comes first. Outside metals each face has its own zero, its vacuum level, so a change of binding energy between faces includes that of their potentials, and spectra wouldn't show it as it stands. Members can differ in their site and coverage, and their own records have the known errors."], "members": [{"member": "bare β-Si₃N₄(0001)", "note": "1s of C in W(NtBu)2(NMe2)2, bonded to N and 3 C; the mean of 1 at 0.46 and 1 at 1.49 in r²SCAN; counted from free W(NtBu)2(NMe2)2's C bonded to N and 3 C; its own record has a doubt; its sort is unchecked against measurements", "r²SCAN": 0.97, "HSE06": 0.98, "PBEsol": 0.93}, {"member": "β-Si₃N₄(0001) with 6.0 NH₂ and 6.0 NH per nm²", "note": "1s of C in W(NtBu)2(NMe2)2 (which has no bond to the surface), bonded to N and 3 C; counted from free W(NtBu)2(NMe2)2's C bonded to N and 3 C; its sort is unchecked against measurements", "r²SCAN": -0.77, "HSE06": -0.78, "PBEsol": -0.81}], "agreement": {"margin": 0.1, "all methods": {"on_each_member's_sign": {"agree": 2, "disagree": 0}, "on_each_pair's_order": {"agree": 1, "disagree": 0}}, "HSE06 against r²SCAN": {"on_each_member's_sign": {"agree": 2, "disagree": 0}, "on_each_pair's_order": {"agree": 1, "disagree": 0}, "mean_difference": 0.0, "mean_absolute_difference_as_percent_of_the_mean_size": 1.1, "mean_absolute_difference_in_changes_between_members_as_percent_of_their_mean_size": 1.1}, "PBEsol against r²SCAN": {"on_each_member's_sign": {"agree": 2, "disagree": 0}, "on_each_pair's_order": {"agree": 1, "disagree": 0}, "mean_difference": -0.04, "mean_absolute_difference_as_percent_of_the_mean_size": 4.6, "mean_absolute_difference_in_changes_between_members_as_percent_of_their_mean_size": 0.0}}}, {"quantity": "shift from free W(NtBu)2(NMe2)2's C bonded to 3 H and C, in eV", "methods_and_checks": ["Plane-wave PAW DFT in VASP 6.6.1, as the difference of total energies with and without a core hole, corrected on a surface for the hole's periodic images. Each functional takes the same structure, which r²SCAN+rVV10 in our DFT code relaxed, mostly from a learned potential's proposal. Each element's binding energies are tied to one measured line, so the functionals' agreement on their size shows little, and it's their changes between members that test them. The runs have a frozen core, and on our test molecules r²SCAN's 2p shifts of Al, Si, P and S were on average 6 to 7% larger than all-electron PySCF's, by up to 0.6 eV, and some metals' were off by as large a share or more. A small shift whose initial- and final-state parts nearly cancel can be off by a larger one. A member with unlike atoms of an element gives the sort that its note names. Unless the quantity names an element, that atom can be of another element from one member to the next, as the one that binds comes first. Outside metals each face has its own zero, its vacuum level, so a change of binding energy between faces includes that of their potentials, and spectra wouldn't show it as it stands. Members can differ in their site and coverage, and their own records have the known errors."], "members": [{"member": "bare β-Si₃N₄(0001)", "note": "1s of C in W(NtBu)2(NMe2)2, bonded to 3 H and C; the mean of 3 at 0.20 and 3 at 1.14 in r²SCAN; counted from free W(NtBu)2(NMe2)2's C bonded to 3 H and C; its own record has a doubt; its sort is unchecked against measurements", "r²SCAN": 0.67, "HSE06": 0.66, "PBEsol": 0.64}, {"member": "β-Si₃N₄(0001) with 6.0 NH₂ and 6.0 NH per nm²", "note": "1s of C in W(NtBu)2(NMe2)2 (which has no bond to the surface), bonded to 3 H and C; counted from free W(NtBu)2(NMe2)2's C bonded to 3 H and C; its sort is unchecked against measurements", "r²SCAN": -0.77, "HSE06": -0.77, "PBEsol": -0.8}], "agreement": {"margin": 0.1, "all methods": {"on_each_member's_sign": {"agree": 2, "disagree": 0}, "on_each_pair's_order": {"agree": 1, "disagree": 0}}, "HSE06 against r²SCAN": {"on_each_member's_sign": {"agree": 2, "disagree": 0}, "on_each_pair's_order": {"agree": 1, "disagree": 0}, "mean_difference": -0.005, "mean_absolute_difference_as_percent_of_the_mean_size": 0.7, "mean_absolute_difference_in_changes_between_members_as_percent_of_their_mean_size": 0.7}, "PBEsol against r²SCAN": {"on_each_member's_sign": {"agree": 2, "disagree": 0}, "on_each_pair's_order": {"agree": 1, "disagree": 0}, "mean_difference": -0.03, "mean_absolute_difference_as_percent_of_the_mean_size": 4.2, "mean_absolute_difference_in_changes_between_members_as_percent_of_their_mean_size": 0.0}}}]}